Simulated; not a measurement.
{"formula": "Cu2MgSiS4", "space_group": "I-42m", "property": "point defect", "of": {"defect": "Al on Si's site"}, "method": {"name": "r²SCAN supercell at one k-point, searched from several starting structures in PBEsol, corrected for its size, and set against HSE06's band edges", "program": "VASP 6.6.1, with our DFT code for the band edges and the permittivity, and pydefect 0.10.1 for the correction", "known_error": "Twenty-four acceptors' levels were 0.26 eV from measured ones on average, and mostly too deep; formation energies were 0.5 eV off for Schottky and Frenkel pairs, nearly all in halides, and a like calculation of neutral oxygen vacancies was 0.8 eV off."}, "notes": ["Charges from +1 to −1 were calculated, in a supercell of 48 atoms whose images lie 9.9 Å apart. There, at one mean-value k-point, away from Γ, VASP relaxed nine defect structures with PBEsol, and then, with r²SCAN, the best at each charge that the defect held. A relaxation stops, often at its first step in the second functional, once it is predicted to gain under 4 meV more in the first or 8 meV in the second, and that gain is counted. One that runs out of steps may have up to 50 meV left. The size correction (after Kumagai and Oba) uses a static permittivity of 8.2.", "The remaining notes are on the crystal's structure and ground state.", "r²SCAN puts Cu's and Ag's filled d levels too high, so such a compound's gap is typically 0.6 to 1.1 eV too narrow, and can close."], "caution": "Some of these results are doubtful; see the notes after them.", "structure": {"cell": {"a": 5.391, "c": 10.228}, "sites": [["Cu", "4d", 0, 0.5, 0.25], ["Mg", "2a", 0, 0, 0], ["Si", "2b", 0, 0, 0.5], ["S", "8i", 0.2249, 0.2249, 0.3742]], "relaxed_in": "r²SCAN", "starting_structure": "a calculated one from the Open Quantum Materials Database"}, "values": {"host_band_gap_eV": 2.98, "stable_charges": [0, -1], "transition_levels": [{"charges": "0/-1", "above_valence_band_eV": 0.2, "below_conduction_band_eV": 2.78, "kind": "probably a shallow acceptor"}], "formation_energy_with_fermi_level_at_valence_band_top_eV": {"0": 1.27, "-1": 1.47}, "formation_energy_with_fermi_level_in_mid_gap_eV": -0.02, "growth_for_these_energies": {"favours_the_defect": "most", "chemical_potentials_from_elements_at_0_K_eV": {"Al": -2.18, "Si": -0.88}, "in_equilibrium_with": ["elemental Cu", "solid Mg₂SiS₄ from the Materials Project", "solid MgS from the Materials Project", "solid CuAlS₂ from the Materials Project"]}, "unpaired_electrons": {"0": 1, "-1": 0}}, "ground_state": {"method": "r²SCAN", "program": "our DFT code", "energy_above_hull_meV_per_atom": 3, "magnetic_order": "none"}, "notes_on_the_results": {"notes": ["Aligned by the mean electrostatic potential, HSE06's valence-band top lies 0.78 eV below r²SCAN's, and its conduction-band bottom 0.07 eV above r²SCAN's, whose gap is 2.13 eV with the supercell's settings. Unless it is said below, a deep level stays put while those edges move, so its depth changes by that edge's shift.", "At a charge of 0 the hole has a wide orbital made of the band's own states, so that hole's energy is counted from the valence-band top, and moves with it from r²SCAN to HSE06.", "At a charge of −1, it has 4 S at 2.24 Å, where Si had 4 S at 2.14 Å. At a charge of 0, with one unpaired electron, it has 4 S at 2.24 Å, where Si had 4 S at 2.14 Å.", "These energies put the crystal 3 meV per atom above its competing phases of other formulas, which is within the functional's error, so it is taken as level with them, which narrows the chemical potentials' range or fixes them.", "The following capture's numbers are only for information, and aren't settled, since a carrier has a wide orbital, which so small a cell confines. At a charge of 0 the defect can capture an electron from the conduction-band bottom, which frees 2.78 eV. The atoms then move, by 0.3 amu^½ Å in mass-weighted distance, and give 0.07 eV to phonons, so the emission peaks at 2.71 eV. Of that relaxation, 0.06 eV is the correction for the cell's size, mostly for the ions' polarisation beyond it. The motion and its forces are only those within the cell. They relax too little within the cell for the phonons' energy to be told from noise, but by a classical estimate the band is 0.14 eV wide at half its height at 300 K. The two states' parabolas cross 25.9 eV up, which is the classical barrier to capture without light. Any error in HSE06's gap passes into these energies.", "With the Fermi level at the valence-band top, the formation energy is 1.54 eV at a charge of +1. By these runs that charge is never stable, and in a larger cell the defect may not keep it.", "With the Fermi level less than 1.51 eV below the conduction-band bottom its energy is below zero, so it would form until it had pushed the Fermi level back.", "The level (0/−1) is probably shallow, since nearly all of its depth is the correction for the cell's size. Only the nearest neighbours are listed, so longer bonds may be left out. HSE06 often makes so wide a gap too narrow, by a few tenths of an eV or, in the widest, by over 2 eV, so levels may lie further from one edge or both than is given, and one just inside the true gap may be missed. The edges' error also passes into the formation energies of charged states, and of those with a shallow or localised carrier."]}, "run_times": {"this_property": ["Our DFT code, r²SCAN single point (8 atoms, 75 k-points): 7 s on 4 vCPUs (Intel Xeon).", "Our DFT code, HSE06 single point with band energies (8 atoms, 75 k-points, bands at 4 k-points): 22 s on 16 vCPUs (Intel Xeon).", "Our DFT code, r²SCAN single point with band energies (8 atoms, 147 k-points, bands at 4 k-points): 7 s on 4 vCPUs (Intel Xeon).", "Our DFT code, r²SCAN DFPT Γ-point phonons, permittivity and Born charges with their ground state (8 atoms, 5×5×5 k-mesh, further k-points of its own for the field's response): 21 s on 16 vCPUs (AMD EPYC).", "pydefect, finite-size charge corrections, 12 runs: 2 to 3 s each on 4 vCPUs (AMD EPYC), summing to 29 s.", "Its runs, timed or not, include those on the perfect crystal, and any on an element, but not those behind its hull of competing phases."]}}